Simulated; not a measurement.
{"formula": "Sn2P2S6", "space_group": "Pc", "property": "phonon spectrum", "method": {"name": "harmonic phonons by finite displacements in r²SCAN+rVV10", "program": "The DFT code for the forces and phonopy 4.13 for the interpolation, with our own scripts for the force constants and sums", "known_error": "In our tests of r²SCAN on insulators without moments, the highest optical frequency at Γ, without any longitudinal shift, was typically 1.3% from the measured one (91 crystals) and the entropy at 298 K 1.2% (62), with nine in ten within about 6 and 4%, but one soft polar mode was 30% too low."}, "notes": ["The force constants are from frozen waves at 8 distinct wavevectors, on a superlattice that is at least 13 Å across.", "The LO–TO splitting is from Born charges and ε∞ found by perturbation theory with r²SCAN.", "The optical frequencies at Γ are without the shift of the longitudinal modes.", "The sums over the modes are given whether or not the crystal survives to each temperature, and leave out anharmonicity and thermal expansion.", "An instability between the calculated wavevectors could be missed, as could a weak one to a uniform strain.", "The Debye temperature is that of a Debye spectrum with the same mean frequency, and can lie far from the usual one, which rests on the sound waves.", "The dispersion's lines are in the reciprocal axes of the conventional cell, and run from Γ up to the wave that doubles the primitive cell. A point with * is interpolated, which is least sure for the lowest branches, and can make a real mode imaginary. At ζ = 0 the longitudinal modes have their shift for that direction.", "Wavevectors q are in the reciprocal axes of the conventional cell.", "The values leave out spin–orbit coupling.", "The remaining notes are on the crystal's structure and ground state.", "The gap in r²SCAN+rVV10 is typically 20 to 30% too narrow, by our tests."], "structure": {"cell": {"a": 6.541, "b": 7.46, "c": 11.526, "beta": 123.87}, "sites": [["Sn", "2a", 0, 0.1128, 0], ["Sn", "2a", 0.4479, 0.3689, 0.5081], ["P", "2a", 0.0687, 0.3649, 0.6446], ["P", "2a", 0.3227, 0.1444, 0.7764], ["S", "2a", 0.0957, 0.0539, 0.259], ["S", "2a", 0.3021, 0.4452, 0.1553], ["S", "2a", 0.4797, 0.0648, 0.6733], ["S", "2a", 0.5567, 0.2394, 0.971], ["S", "2a", 0.8394, 0.2515, 0.4547], ["S", "2a", 0.8964, 0.4525, 0.7353]], "relaxed_in": "r²SCAN+rVV10", "starting_structure": "a measured one from the Crystallography Open Database"}, "values": {"has_imaginary_modes": false, "highest_frequency_cm-1": 607, "optical_frequencies_at_gamma_cm-1": [39, 41, 47, 56, 58, 60, 70, 71, 74, 83, 84, 86, 94, 95, 105, 116, 118, 124, 128, 131, 137, 146, 154, 161, 168, 179, 182, 185, 191, 197, 205, 208, 218, 219, 229, 249, 252, 255, 267, 274, 276, 278, 287, 378, 380, 439, 442, 543, 546, 553, 556, 562, 565, 577, 581, 586, 601], "highest_longitudinal_frequency_at_gamma_cm-1": 607, "frequencies_at_zone_boundary_cm-1": {"q = (1/2, 1/2, 0)": [29, 35, 43, 43, 49, 50, 55, 57, 59, 72, 73, 77, 89, 90, 94, 97, 107, 110, 121, 123, 130, 133, 142, 146, 147, 150, 155, 157, 167, 175, 191, 197, 200, 201, 212, 212, 233, 234, 250, 252, 259, 266, 267, 275, 282, 283, 377, 378, 434, 438, 546, 546, 558, 559, 575, 577, 582, 582, 593, 605], "q = (0, 0, 1/2)": [31, 31, 34, 34, 48, 48, 55, 55, 60, 60, 74, 74, 81, 81, 91, 91, 99, 99, 116, 116, 129, 129, 140, 140, 154, 154, 166, 166, 181, 181, 191, 191, 200, 200, 216, 216, 223, 223, 250, 250, 265, 265, 274, 274, 285, 285, 379, 379, 442, 442, 545, 545, 556, 556, 564, 564, 579, 579, 600, 600], "q = (1/2, 0, 0)": [32, 43, 44, 48, 50, 54, 55, 62, 62, 65, 71, 76, 80, 87, 95, 96, 110, 111, 119, 126, 132, 134, 136, 140, 146, 155, 157, 161, 168, 184, 187, 192, 197, 202, 213, 220, 232, 234, 250, 254, 258, 261, 276, 276, 278, 284, 376, 380, 438, 439, 545, 546, 556, 560, 569, 570, 577, 586, 593, 598], "q = (1/2, 1/2, 1/2)": [33, 33, 46, 46, 51, 51, 56, 56, 67, 67, 70, 70, 87, 87, 97, 97, 114, 114, 125, 125, 130, 130, 142, 142, 152, 152, 157, 157, 171, 171, 196, 196, 199, 199, 212, 212, 235, 235, 254, 254, 260, 260, 272, 272, 281, 281, 378, 378, 436, 436, 546, 546, 558, 558, 577, 577, 581, 581, 599, 599], "q = (0, 1/2, 0)": [37, 42, 43, 44, 51, 51, 53, 56, 61, 64, 68, 70, 88, 88, 93, 102, 106, 113, 115, 121, 125, 128, 139, 142, 146, 150, 159, 159, 173, 179, 196, 197, 199, 201, 208, 217, 220, 228, 247, 250, 259, 268, 272, 280, 280, 286, 378, 379, 438, 438, 543, 544, 556, 559, 569, 571, 579, 583, 593, 601], "q = (0, 1/2, 1/2)": [38, 38, 45, 45, 49, 49, 53, 53, 59, 59, 74, 74, 91, 91, 96, 96, 102, 102, 123, 123, 125, 125, 143, 143, 146, 146, 161, 161, 177, 177, 194, 194, 201, 201, 216, 216, 224, 224, 249, 249, 261, 261, 278, 278, 282, 282, 379, 379, 438, 438, 544, 544, 557, 557, 570, 570, 580, 580, 599, 599], "q = (1/2, 0, 1/2)": [42, 42, 47, 47, 54, 54, 58, 58, 66, 66, 73, 73, 84, 84, 91, 91, 112, 112, 128, 128, 131, 131, 139, 139, 147, 147, 158, 158, 174, 174, 190, 190, 206, 206, 213, 213, 236, 236, 253, 253, 260, 260, 274, 274, 282, 282, 378, 378, 439, 439, 546, 546, 559, 559, 569, 569, 585, 585, 593, 593]}, "dispersion_cm-1": {"(ζ, 0, 0)": {"ζ = 0": [0, 0, 0, 41, 41, 51, 56, 58, 60, 71, 72, 74, 83, 86, 94, 95, 105, 107, 118, 124, 127, 131, 137, 139, 146, 154, 161, 170, 179, 182, 186, 191, 198, 205, 210, 219, 228, 229, 249, 252, 259, 267, 275, 278, 284, 287, 378, 380, 439, 444, 543, 546, 555, 557, 564, 565, 578, 581, 597, 601], "ζ = 1/4*": [20, 28, 43, 44, 47, 55, 56, 63, 65, 68, 72, 72, 79, 86, 92, 97, 108, 110, 121, 122, 130, 132, 136, 137, 139, 153, 162, 165, 172, 182, 190, 192, 200, 204, 214, 216, 229, 231, 251, 252, 260, 263, 273, 276, 283, 284, 377, 379, 438, 442, 545, 546, 556, 558, 567, 567, 578, 585, 596, 598], "ζ = 1/2": [32, 43, 44, 48, 50, 54, 55, 62, 62, 65, 71, 76, 80, 87, 95, 96, 110, 111, 119, 126, 132, 134, 136, 140, 146, 155, 157, 161, 168, 184, 187, 192, 197, 202, 213, 220, 232, 234, 250, 254, 258, 261, 276, 276, 278, 284, 376, 380, 438, 439, 545, 546, 556, 560, 569, 570, 577, 586, 593, 598]}, "(0, ζ, 0)": {"ζ = 0": [0, 0, 0, 39, 42, 47, 57, 60, 61, 69, 73, 78, 83, 84, 94, 95, 105, 116, 118, 122, 124, 128, 133, 145, 146, 155, 161, 168, 179, 182, 185, 191, 197, 205, 209, 218, 219, 229, 249, 252, 255, 269, 274, 276, 285, 288, 378, 380, 440, 442, 543, 546, 553, 557, 562, 573, 577, 584, 586, 607], "ζ = 1/4*": [21, 26, 34, 42, 45, 51, 56, 58, 60, 68, 68, 75, 84, 88, 93, 101, 104, 116, 117, 120, 125, 130, 133, 142, 148, 152, 159, 164, 176, 179, 190, 194, 199, 204, 208, 216, 221, 228, 249, 251, 257, 269, 273, 277, 284, 287, 378, 380, 439, 441, 543, 545, 555, 558, 566, 572, 578, 583, 590, 604], "ζ = 1/2": [37, 42, 43, 44, 51, 51, 53, 56, 61, 64, 68, 70, 88, 88, 93, 102, 106, 113, 115, 121, 125, 128, 139, 142, 146, 150, 159, 159, 173, 179, 196, 197, 199, 201, 208, 217, 220, 228, 247, 250, 259, 268, 272, 280, 280, 286, 378, 379, 438, 438, 543, 544, 556, 559, 569, 571, 579, 583, 593, 601]}, "(0, 0, ζ)": {"ζ = 0": [0, 0, 0, 39, 41, 47, 56, 58, 61, 71, 71, 74, 83, 86, 88, 95, 97, 105, 118, 120, 128, 131, 137, 145, 153, 154, 161, 168, 179, 182, 186, 191, 197, 205, 212, 218, 219, 229, 249, 252, 264, 267, 274, 278, 279, 287, 378, 380, 439, 444, 544, 546, 555, 557, 563, 565, 578, 581, 599, 601], "ζ = 1/4*": [18, 20, 29, 38, 39, 47, 53, 58, 60, 70, 72, 73, 83, 84, 86, 95, 98, 102, 117, 118, 128, 130, 138, 143, 153, 155, 162, 168, 179, 182, 188, 191, 198, 203, 214, 218, 220, 227, 249, 251, 264, 266, 274, 276, 282, 287, 378, 379, 440, 443, 545, 545, 555, 556, 563, 565, 578, 581, 600, 601], "ζ = 1/2": [31, 31, 34, 34, 48, 48, 55, 55, 60, 60, 74, 74, 81, 81, 91, 91, 99, 99, 116, 116, 129, 129, 140, 140, 154, 154, 166, 166, 181, 181, 191, 191, 200, 200, 216, 216, 223, 223, 250, 250, 265, 265, 274, 274, 285, 285, 379, 379, 442, 442, 545, 545, 556, 556, 564, 564, 579, 579, 600, 600]}}, "density_of_states": {"bin_width_cm-1": 40, "percent_of_modes": [4, 16, 11, 14, 9, 9, 10, 3, 0, 3, 3, 1, 0, 7, 9, 1]}, "mean_frequency_cm-1": 235, "mean_frequency_by_element_cm-1": {"Sn": 75, "P": 406, "S": 232}, "debye_temperature_of_the_mean_frequency_K": 451, "widest_gap_cm-1": 98, "branch_groups": [{"branches": 38, "range_cm-1": [0, 236], "kinetic_energy_percent": {"S": 61, "Sn": 31}}, {"branches": 8, "range_cm-1": [247, 288], "kinetic_energy_percent": {"S": 79, "P": 20}}, {"branches": 2, "range_cm-1": [376, 380], "kinetic_energy_percent": {"S": 80, "P": 20}}, {"branches": 2, "range_cm-1": [434, 445], "kinetic_energy_percent": {"S": 79, "P": 21}}, {"branches": 2, "range_cm-1": [543, 547], "kinetic_energy_percent": {"P": 73, "S": 27}}, {"branches": 8, "range_cm-1": [553, 607], "kinetic_energy_percent": {"P": 63, "S": 36}}], "zero_point_energy_meV_per_atom": 43.8, "vibrational_free_energy_meV_per_atom": {"50 K": 43, "100 K": 39, "200 K": 20, "298 K": -8, "600 K": -133, "1000 K": -358}, "vibrational_entropy_J_per_K_mol_atoms": {"50 K": 4.7, "100 K": 11.8, "200 K": 23.1, "298 K": 31.3, "600 K": 47.4, "1000 K": 59.8}, "isochoric_heat_capacity_J_per_K_mol_atoms": {"50 K": 7.3, "100 K": 13.4, "200 K": 19.1, "298 K": 21.7, "600 K": 24.0, "1000 K": 24.6}, "isochoric_specific_heat_at_298_K_J_per_g_K": 0.44, "mean_on_site_force_constant_N_per_m": {"Sn": 55, "P": 370, "S": 140}, "rms_displacement_along_one_axis_at_298_K_Å": {"Sn": 0.151, "P": 0.109, "S": 0.129}, "rms_displacement_along_one_axis_at_0_K_Å": {"Sn": 0.05, "P": 0.048, "S": 0.058}, "rms_displacement_by_axis_at_298_K_Å": {"Sn": {"a": 0.151, "b": 0.155, "c": 0.151}, "P": {"a": 0.107, "b": 0.108, "c": 0.115}, "S": {"a": 0.126, "b": 0.131, "c": 0.129}}}, "measured": ["Measured: heat capacity 240 J/(mol K) (298 K)."], "ground_state": {"method": "r²SCAN+rVV10", "program": "dft", "energy_above_hull_meV_per_atom": 0, "magnetic_order": "none"}, "notes_on_the_results": {"notes": ["The zone's boundary is listed only where a wave doubles the cell. The softest mode there has 88% of its kinetic energy on Sn and 10% on S. Sn moves furthest."]}, "run_times": {"this_property": ["r²SCAN+rVV10 single point, 275 runs: from 11 s (20 atoms, 64 k-points) to 57 s (40 atoms, 32 k-points) on 16 vCPUs, summing to 2.2 h.", "r²SCAN DFPT permittivity and Born charges with their ground state (20 atoms, 36 k-points, further k-points of its own for the field's response): 56 s on 16 vCPUs (AMD EPYC).", "phonopy, phonon spectrum and thermal properties from given force constants (20 atoms): 10 s on 4 vCPUs (Intel Xeon).", "phonopy, phonon density of states from given force constants (20 atoms): 2 s on 4 vCPUs (Intel Xeon).", "phonopy, phonon dispersion from given force constants (20 atoms): 2 s on 4 vCPUs (Intel Xeon).", "Together these used 36 vCPU-hours."]}}